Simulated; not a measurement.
{"formula": "Cs2MnAuBr6", "space_group": "I4/mmm", "property": "effective masses", "method": {"name": "r²SCAN+U+rVV10 without spin–orbit coupling or phonons, as the bare bands' conductivity masses, averaged over each edge's carriers at 300 K", "program": "The DFT code and BoltzTraP2 26.3.1", "known_error": "We have no test on magnets, whose masses depend strongly on the functional and the U."}, "notes": ["A carrier's mass is the harmonic mean over directions.", "The distance to the next band is the least at one k-point, among the states within 0.1 eV of the edge.", "A density-of-states mass is that of one band with both spins which would hold as many carriers.", "Spin–orbit coupling on its heavy atoms can change the masses markedly.", "The moments are held in their order, which a real crystal may have lost at 300 K. Another order, even of nearly the same energy, can halve or double a heavy mass.", "These masses can depend strongly on the U, and with the same U two codes differed by a quarter in one of our tests. Real carriers in such a crystal may hop as small polarons, which are left out.", "Coordinates of k are in the reciprocal axes of the conventional cell.", "The remaining notes are on the crystal's structure and ground state.", "In our tests on five chlorides and bromides, the gap in r²SCAN with a U was up to 1.5 eV too narrow.", "r²SCAN+U+rVV10 can choose the wrong magnetic order, or give one to a crystal that really has none."], "caution": "Some of these results are doubtful; see the notes after them.", "values": {"electron_mass_mₑ": 0.54, "electron_masses_by_direction_mₑ": {"in the ab plane": 0.36, "along c": 15}, "electron_density_of_states_mass_mₑ": 1.8, "effective_density_of_conduction_states_at_300_K_per_cm3": 5.9e+19, "conduction_bottom_at": "near k = (0.5, 0, 0.05)", "distance_to_the_next_conduction_band_of_its_spin_eV": 2.35, "distance_to_the_conduction_bottom_of_the_other_spin_eV": 1.49, "hole_mass_mₑ": 0.71, "hole_masses_by_direction_mₑ": {"in the ab plane": 0.55, "along c": 1.8}, "hole_density_of_states_mass_mₑ": 1.8, "effective_density_of_valence_states_at_300_K_per_cm3": 6.2e+19, "valence_top_at": "near k = (0.29, 0, 0)", "distance_to_the_next_valence_band_of_its_spin_eV": 0.75, "distance_to_the_valence_top_of_the_other_spin_eV": 0.02}, "structure": {"cell": {"a": 7.519, "c": 11.29}, "sites": [["Cs", "4d", 0, 0.5, 0.25], ["Mn", "2a", 0, 0, 0], ["Au", "2b", 0, 0, 0.5], ["Br", "4e", 0, 0, 0.2219], ["Br", "8h", 0.2563, 0.2563, 0]], "relaxed_in": "r²SCAN+U+rVV10 (U = 1.7 eV on Mn)", "starting_structure": "a calculated one from the Alexandria database"}, "ground_state": {"method": "r²SCAN+U+rVV10", "program": "dft", "energy_above_hull_meV_per_atom": 63, "magnetic_order": "ferrimagnetic"}, "notes_on_the_results": {"notes": ["The gap of these bands, 0.45 eV, is well under HSE06's, 0.88, so their edges may be other states than the real ones, or have other shapes.", "The real crystal may be a metal, without these band edges.", "The remaining notes are on the crystal's structure and ground state.", "The crystal's relaxation moved far from the starting structure."]}, "run_times": {"this_property": ["r²SCAN+U+rVV10 single point with band energies, 7 runs (10 atoms, 5×5×5 k-mesh, spin-polarised): from 11 s (bands at 2 k-points) to 78 s (bands at 320 k-points) on 16 vCPUs (Intel Xeon), summing to 4.4 min.", "BoltzTraP2, band interpolation and Boltzmann transport (10 atoms, 3 bands, 777 irreducible k-points): 24 s on 4 vCPUs (AMD EPYC).", "Together these used 73 vCPU-minutes."]}}